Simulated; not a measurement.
{"formula": "TlUO3", "space_group": "Pm-3m", "property": "magnetic ground state among collinear orders", "method": {"name": "r²SCAN+U (U = 1 eV on uranium)", "program": "dft", "known_error": "On oxides and halides of Ce and uranium we have tested it on only two measured magnets, which are too few to give its error."}, "notes": ["The moments are spins alone, and a site's is that within a sphere whose radius is about 0.4 of its atom's shortest bond.", "The values with spin–orbit coupling rest on a further run, with no atom moved and the spins started along c. All the others leave it out. A small change in an actinide's spin doesn't show that the coupling matters little.", "The moments on uranium are the spins alone, without the orbital moment, which opposes the spin and is usually as large or larger. The real moments on uranium, and their order, may be quite different, or they may vanish.", "In our tests on UO₂, CeO₂ and CeF₃, the gap in r²SCAN+U was about 1 to 3 eV too narrow (against the measured gaps in Chen and Kaltsoyannis, J. Phys. Chem. C 126, 11426, 2022; Lukens et al., Chemical Science, 2023; and Itoh et al., Journal of Luminescence, 2009).", "With spin–orbit coupling a gap in r²SCAN+U is usually too narrow, so it needn't be nearer the real one than the gap without."], "caution": "Some of these results are doubtful; see the notes after them.", "values": {"magnetic_order": "antiferromagnetic", "kind_of_order_is_decided_in_this_method": true, "net_moment_μB_per_formula_unit": 0.0, "site_moments_μB": {"U": [0.94, -0.94]}, "with_spin_orbit": {"sizes_of_spin_moments_μB": {"U": 0.87}}, "without_it_on_the_same_k_points": {"sizes_of_spin_moments_μB": {"U": 0.94}}, "list_of_orders": [{"order": "the ground state's order (spins opposed in all of the U–U pairs at 4.33 Å)", "energy_meV_per_magnetic_atom": -15.1}, {"order": "spins opposed in 2/3 of the U–U pairs at 4.33 Å", "energy_meV_per_magnetic_atom": -10.3}, {"order": "spins opposed in 1/3 of the U–U pairs at 4.33 Å", "energy_meV_per_magnetic_atom": -5.6}, {"order": "parallel spins", "energy_meV_per_magnetic_atom": 0}]}, "structure": {"cell": {"a": 4.334}, "sites": [["Tl", "1a", 0, 0, 0], ["U", "1b", 0.5, 0.5, 0.5], ["O", "3c", 0, 0.5, 0.5]], "relaxed_in": "r²SCAN+U (U = 1 eV on uranium)", "starting_structure": "a calculated one from the Materials Project"}, "ground_state": {"method": "r²SCAN+U", "program": "dft", "energy_above_hull_meV_per_atom": 0}, "notes_on_the_results": {"notes": ["By their coarse meshes of k-points, the list's energies can be several meV off.", "Spins are opposed in all of the U–U pairs at 4.33 Å and in none at 6.13 Å. The spins form alternating (111) layers, 2.5 Å apart. The pairs that O bridges at over 140° are U–O–U at 4.33 Å (180°), all opposed.", "This is the lowest state found from five collinear starts. The list's distances and energies, per U, are from rougher runs with fewer k-points, on the structure relaxed from parallel spins. With the full k-points, and relaxed only where that promised a gain, this state lies 15.1 meV per U below parallel spins. Relaxing this order promised next to no gain, so its structure is the one to which the parallel start relaxed. The list leaves out the state without moments, which lies at +840.", "The electrons with a U may settle in several states, and this is the lowest that a search found in this cell."]}}